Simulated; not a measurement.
{"material": "amorphous SiO₂/largely crystalline HfO₂ with an oxide layer of 75% Zr and 25% Gd", "family": "dipole layers between amorphous silica and largely crystalline hafnia", "design": {"dopant": "Gd", "codopant": "Zr", "share": 75}, "added_cations_1e14_per_cm2": {"Gd": 1.81, "Zr": 5.44}, "method": "Learned potentials made this structure. NEP89 quenched the two films, and PET-MAD relaxed them, and then, with every mass set to 25 u, melted the middle of the stack at 5000 K, held it at 3200 K for 4.5 ps, cooled it to 1400 K in 9 ps and then to 100 K, and relaxed it. r²SCAN in VASP at 420 eV (PAW, Γ point, dipole correction) then relaxed it for up to 12 steps, towards 0.12 eV/Å. Atoms tagged 0 stayed where the potentials put them, and those tagged 2 moved as one body. A threshold shift is the vacuum step of a blank, which is the same stack with a layer of HfO₂, less this stack's. The learned potential is poor for open 4f shells, so it melted Y in place of Gd, and only the DFT relaxation tells the two apart. There Gd is trivalent, with its 4f electrons held in the core, so their levels are left out of the gap. Our DFT code has no PAW file of Eu, Gd or Yb with 4f in the core, so VASP calculated these cells. The undoped ones are our DFT code's.", "check_against_measurements": "This method missed its check: for six elements, differences between mean shifts were 0.32 V off, where 0.25 was allowed and predicting no change gives 0.44. That supports a large change's direction, and not its size. The other quantities are unchecked. Measured with Gd alone, in other stacks: about −0.35 V from a cap of unknown dose, though +0.11 V without the gate's silicon overlayer (Caraveo-Frescas et al., Applied Physics Letters, 2012). No measured shift was compared for Zr.", "limits": "There is no silicon channel, gate metal or fixed charge, and the layer was put at the interface by hand. The potentials have no explicit long-range electrostatics. PET-MAD's energies favour large dipoles more than r²SCAN's do, so it probably exaggerates differences between layers. The slab's free faces can set its gap. The melt's height is fixed by an assumed volume for each oxide, which the added thickness mostly repeats.", "note": "This is one small glass. Its step scatters from glass to glass by 0.6 to 1.2 V, depending on the layer, so only the mean of many is a prediction. A state's shares are of its weight inside VASP's PAW spheres, and another division would give other shares.", "zero_of_the_shifts": "The blank only adds HfO₂ to HfO₂, which should shift nothing, yet its vacuum step lies 0.26 ± 0.05 V from that of the stack with no layer, for an unknown cause. So the zero of these shifts is unsure by about that much, and those from the blank were mostly more negative than the measured ones. This layer's mean shift is negative from the blank and positive from the stack with no layer, so the calculation doesn't show which way it moves a threshold.", "threshold_shift_of_all_cells_V": {"mean": -0.094, "standard_error": 0.072, "cells": 128, "mean_from_the_stack_with_no_layer": 0.171}, "r2SCAN": {"vacuum_step_hafnia_less_silica_eV": -0.913, "slab_gap_eV": 4.158, "highest_filled_state_shares": {"Si": 0.0, "O": 0.95, "Hf": 0.02, "Zr": 0.02, "Gd": 0.0}, "lowest_empty_state_shares": {"Si": 0.01, "O": 0.11, "Hf": 0.06, "Zr": 0.75, "Gd": 0.08}, "threshold_shift_V": -1.062, "largest_force_left_eV_per_angstrom": 0.255, "dopants": {"Gd": {"effective_coordination_number": 4.84, "oxygen_bond_angstrom": 2.281, "share_of_its_oxygens_on_Si": 0.55, "share_of_its_oxygens_on_Hf": 0.27}, "Zr": {"effective_coordination_number": 4.82, "oxygen_bond_angstrom": 2.057, "share_of_its_oxygens_on_Si": 0.48, "share_of_its_oxygens_on_Hf": 0.36}}, "Si_O_Si_bridges": 40, "oxygens_on_one_Si": 16, "O_O_bonds": 0}, "structure_from_the_learned_potentials": {"cell_angstrom": [10.5, 10.5, 29.0], "elements": "Si Si O O O Si O Si Si O O Si O O Si O O O O O O Si O O Si Si Si Si O O O Si O O O O Si O Si O O O O O Si O O O Si O O Si O Si O O Si O O O Si O Si O O O O O Si O Si O O O O Hf O Hf O Hf O O Hf O Hf Hf O O Hf O O O Hf O Hf O Hf O O O Hf O Hf O Hf Hf O Hf O O O O O O O O O O O O Hf O O O O Hf Hf O O Hf O O O Hf Hf Hf O Hf O O Hf O O O O O Zr Gd Zr O Zr Zr O O O O O O Zr O Gd Zr O O O O O", "tags": "01101100010001111011011010111101100111011111110010010011101000001100010021211111222212222112121221111122111221211121212122121212122221222111221111111111111111111111111", "positions_angstrom": [[5.265, 9.789, 6.078], [7.415, 5.844, 9.018], [4.974, 6.462, 11.605], [4.364, 3.748, 6.483], [8.437, 5.407, 10.246], [4.172, 5.068, 11.448], [2.082, 4.79, 7.134], [4.171, 7.804, 8.092], [0.012, 1.104, 6.805], [2.438, 10.216, 12.462], [4.382, 6.175, 7.811], [0.307, 8.926, 5.814], [2.952, 1.602, 7.288], [7.383, 0.285, 12.112], [5.374, 7.604, 10.55], [1.818, 0.669, 16.251], [7.97, 10.064, 14.613], [5.263, 8.869, 7.456], [10.343, 4.536, 11.576], [0.142, 9.738, 14.003], [6.665, 4.502, 8.604], [1.151, 9.252, 12.786], [1.791, 2.938, 9.008], [0.81, 10.486, 5.917], [9.489, 9.845, 15.154], [8.231, 9.89, 6.05], [9.894, 8.032, 10.89], [4.725, 9.06, 15.418], [4.73, 4.317, 12.769], [8.847, 7.656, 12.09], [0.596, 0.721, 8.303], [6.207, 1.271, 11.738], [3.628, 1.882, 18.286], [3.448, 6.298, 5.442], [4.139, 8.991, 5.152], [2.294, 5.144, 14.325], [3.256, 0.726, 11.456], [6.596, 2.528, 10.701], [2.056, 1.378, 8.621], [0.313, 9.25, 11.381], [9.107, 8.468, 9.587], [0.233, 6.681, 10.387], [6.377, 6.946, 9.474], [3.206, 2.18, 12.221], [10.098, 5.159, 10.106], [4.847, 0.503, 11.218], [1.498, 8.148, 5.023], [10.365, 4.466, 8.61], [0.439, 0.858, 17.013], [6.758, 9.815, 5.392], [2.825, 8.132, 7.233], [5.859, 3.394, 9.519], [8.307, 6.558, 7.903], [2.994, 7.885, 5.626], [4.081, 8.065, 9.676], [2.643, 0.673, 9.948], [4.335, 2.822, 13.218], [8.932, 0.849, 6.442], [6.196, 8.692, 11.301], [9.318, 9.075, 5.124], [3.603, 5.219, 6.703], [0.397, 2.699, 6.695], [4.455, 2.186, 7.09], [5.073, 0.924, 6.253], [4.647, 4.235, 10.155], [2.607, 5.266, 11.396], [5.297, 2.321, 8.489], [10.45, 8.149, 7.232], [1.056, 3.74, 7.803], [1.532, 7.711, 13.048], [9.045, 8.014, 8.061], [8.076, 9.159, 7.484], [2.142, 5.711, 23.918], [9.179, 7.121, 19.938], [9.137, 5.711, 23.914], [9.212, 8.56, 18.391], [8.921, 6.133, 16.482], [4.026, 5.933, 19.835], [2.033, 6.19, 16.72], [7.449, 0.739, 19.833], [9.131, 2.902, 23.974], [2.136, 0.46, 23.924], [0.388, 1.752, 23.552], [0.392, 0.499, 21.968], [9.125, 3.422, 18.542], [9.144, 9.59, 22.454], [9.142, 0.462, 23.925], [0.388, 3.225, 22.165], [3.89, 7.001, 23.55], [7.345, 4.599, 18.325], [5.713, 7.143, 20.127], [5.639, 8.151, 23.977], [7.447, 5.974, 19.86], [5.635, 0.46, 23.91], [2.502, 7.949, 17.71], [7.397, 0.494, 21.968], [2.14, 4.338, 22.446], [9.088, 4.604, 20.285], [2.186, 4.67, 20.315], [5.652, 1.803, 19.883], [5.726, 3.275, 18.531], [5.655, 9.838, 20.286], [9.135, 4.336, 22.448], [7.375, 5.747, 21.968], [0.516, 6.168, 19.831], [3.766, 0.525, 19.853], [2.308, 3.442, 16.646], [5.632, 4.34, 22.45], [2.142, 2.903, 23.975], [9.128, 9.805, 20.19], [2.14, 8.153, 23.976], [7.296, 10.002, 18.174], [2.062, 9.918, 20.347], [7.577, 2.063, 18.161], [7.394, 8.471, 22.165], [9.201, 1.894, 20.026], [5.635, 5.709, 23.928], [0.446, 2.077, 18.127], [3.877, 0.492, 21.963], [9.67, 0.804, 15.98], [5.64, 9.582, 22.447], [5.632, 2.901, 23.975], [7.383, 7.381, 18.193], [3.89, 8.467, 22.157], [5.279, 8.907, 13.912], [3.884, 1.751, 23.544], [2.146, 3.383, 18.719], [3.886, 3.215, 22.149], [5.676, 4.578, 20.304], [7.389, 7.0, 23.552], [0.392, 8.471, 22.155], [0.394, 5.748, 21.963], [7.382, 3.221, 22.155], [0.419, 0.71, 19.942], [0.392, 7.004, 23.546], [2.141, 9.589, 22.448], [3.894, 5.744, 21.966], [5.657, 8.556, 18.632], [2.353, 7.114, 19.729], [4.284, 7.05, 18.072], [7.385, 1.754, 23.546], [9.144, 8.151, 23.977], [3.961, 4.465, 18.343], [0.472, 7.591, 18.261], [2.056, 1.928, 20.146], [5.454, 5.469, 15.898], [3.592, 1.67, 16.267], [7.019, 0.89, 16.335], [7.069, 8.939, 13.034], [9.393, 8.739, 16.304], [3.468, 4.984, 15.937], [0.024, 5.162, 16.112], [9.532, 3.558, 16.524], [3.282, 8.519, 15.856], [4.9, 0.174, 15.74], [0.416, 4.701, 18.405], [7.349, 6.995, 14.138], [5.538, 2.507, 16.663], [7.005, 6.652, 16.122], [10.085, 5.44, 14.06], [8.41, 5.654, 12.793], [1.285, 5.757, 12.8], [5.904, 8.439, 16.407], [3.845, 9.588, 18.381], [3.793, 2.951, 14.71], [0.197, 10.17, 18.129], [5.712, 1.964, 13.157]]}, "structure_after_r2SCAN": {"cell_angstrom": [10.5, 10.5, 29.0], "elements": "Si Si O O O Si O Si Si O O Si O O Si O O O O O O Si O O Si Si Si Si O O O Si O O O O Si O Si O O O O O Si O O O Si O O Si O Si O O Si O O O Si O Si O O O O O Si O Si O O O O Hf O Hf O Hf O O Hf O Hf Hf O O Hf O O O Hf O Hf O Hf O O O Hf O Hf O Hf Hf O Hf O O O O O O O O O O O O Hf O O O O Hf Hf O O Hf O O O Hf Hf Hf O Hf O O Hf O O O O O Zr Gd Zr O Zr Zr O O O O O O Zr O Gd Zr O O O O O", "tags": "01101100010001111011011010111101100111011111110010010011101000001100010021211111222212222112121221111122111221211121212122121212122221222111221111111111111111111111111", "positions_angstrom": [[5.265, 9.789, 6.078], [7.438, 5.827, 9.038], [4.75, 6.448, 11.579], [4.364, 3.748, 6.483], [8.482, 5.384, 10.242], [4.204, 4.946, 11.475], [2.082, 4.79, 7.134], [4.171, 7.804, 8.092], [0.012, 1.104, 6.805], [2.685, 10.077, 12.363], [4.382, 6.175, 7.811], [0.307, 8.926, 5.814], [2.952, 1.602, 7.288], [7.584, 0.183, 11.981], [5.352, 7.561, 10.598], [2.266, 0.606, 16.266], [8.359, 10.036, 14.549], [5.263, 8.869, 7.456], [10.412, 4.6, 11.581], [0.5, 9.598, 14.002], [6.665, 4.502, 8.604], [1.409, 9.117, 12.715], [1.783, 2.936, 9.008], [0.81, 10.486, 5.917], [9.85, 9.762, 15.143], [8.231, 9.89, 6.05], [10.026, 7.997, 10.831], [5.137, 8.989, 15.506], [4.948, 4.26, 12.748], [9.031, 7.572, 12.059], [0.596, 0.721, 8.303], [6.408, 1.183, 11.627], [4.086, 1.821, 18.332], [3.448, 6.298, 5.442], [4.139, 8.991, 5.152], [2.4, 5.071, 14.548], [3.443, 0.669, 11.404], [6.757, 2.464, 10.605], [2.056, 1.378, 8.621], [0.495, 9.163, 11.357], [9.156, 8.487, 9.588], [0.311, 6.675, 10.214], [6.376, 6.877, 9.555], [3.443, 2.064, 12.282], [10.146, 5.169, 10.092], [5.028, 0.447, 11.108], [1.498, 8.148, 5.023], [10.365, 4.466, 8.61], [0.875, 0.778, 17.015], [6.758, 9.815, 5.392], [2.825, 8.132, 7.233], [5.931, 3.355, 9.508], [8.307, 6.558, 7.903], [2.994, 7.885, 5.626], [4.125, 8.112, 9.67], [2.728, 0.714, 9.937], [4.607, 2.746, 13.211], [8.932, 0.849, 6.442], [6.247, 8.52, 11.447], [9.318, 9.075, 5.124], [3.603, 5.219, 6.703], [0.397, 2.699, 6.695], [4.455, 2.186, 7.09], [5.073, 0.924, 6.253], [4.72, 4.159, 10.18], [2.629, 4.887, 11.522], [5.297, 2.321, 8.489], [10.45, 8.149, 7.232], [1.056, 3.74, 7.803], [1.775, 7.566, 12.946], [9.045, 8.014, 8.061], [8.076, 9.159, 7.484], [2.616, 5.647, 23.924], [9.634, 7.036, 19.947], [9.611, 5.646, 23.92], [9.663, 8.479, 18.424], [9.401, 6.077, 16.54], [4.494, 5.852, 19.859], [2.512, 6.127, 16.855], [7.916, 0.672, 19.866], [9.605, 2.837, 23.98], [2.61, 0.396, 23.93], [0.862, 1.688, 23.558], [0.866, 0.434, 21.974], [9.58, 3.338, 18.574], [9.618, 9.526, 22.46], [9.616, 0.398, 23.931], [0.862, 3.161, 22.171], [4.364, 6.936, 23.556], [7.807, 4.522, 18.36], [6.186, 7.053, 20.176], [6.113, 8.086, 23.983], [7.91, 5.897, 19.884], [6.109, 0.396, 23.916], [2.958, 7.896, 17.816], [7.871, 0.429, 21.974], [2.614, 4.274, 22.452], [9.56, 4.533, 20.303], [2.665, 4.585, 20.335], [6.114, 1.72, 19.891], [6.192, 3.206, 18.557], [6.126, 9.769, 20.324], [9.609, 4.272, 22.454], [7.849, 5.683, 21.974], [0.968, 6.086, 19.851], [4.23, 0.463, 19.876], [2.761, 3.369, 16.709], [6.106, 4.276, 22.456], [2.616, 2.838, 23.98], [9.605, 9.727, 20.212], [2.614, 8.088, 23.982], [7.748, 9.924, 18.244], [2.526, 9.84, 20.347], [8.022, 2.0, 18.214], [7.868, 8.407, 22.171], [9.679, 1.81, 20.037], [6.109, 5.644, 23.934], [0.908, 1.984, 18.147], [4.351, 0.427, 21.968], [10.108, 0.707, 15.975], [6.114, 9.518, 22.453], [6.106, 2.836, 23.98], [7.831, 7.313, 18.247], [4.364, 8.403, 22.163], [5.627, 8.824, 13.985], [4.358, 1.687, 23.55], [2.598, 3.3, 18.758], [4.36, 3.151, 22.155], [6.133, 4.493, 20.316], [7.863, 6.936, 23.558], [0.866, 8.407, 22.161], [0.868, 5.684, 21.969], [7.856, 3.156, 22.161], [0.885, 0.617, 19.951], [0.866, 6.94, 23.552], [2.615, 9.524, 22.454], [4.368, 5.68, 21.972], [6.119, 8.478, 18.703], [2.809, 7.015, 19.776], [4.746, 7.003, 18.154], [7.859, 1.69, 23.552], [9.618, 8.086, 23.983], [4.424, 4.401, 18.348], [0.93, 7.542, 18.314], [2.501, 1.845, 20.169], [5.873, 5.464, 15.939], [4.028, 1.623, 16.306], [7.45, 0.778, 16.384], [7.368, 8.882, 13.02], [9.681, 8.69, 16.328], [3.89, 4.942, 16.022], [0.49, 5.053, 16.138], [9.986, 3.46, 16.573], [3.708, 8.431, 15.961], [5.304, 0.109, 15.783], [0.877, 4.613, 18.442], [7.706, 6.99, 14.198], [5.977, 2.449, 16.691], [7.48, 6.618, 16.181], [10.268, 5.291, 14.109], [8.574, 5.526, 12.824], [1.441, 5.61, 12.931], [6.346, 8.406, 16.482], [4.326, 9.53, 18.432], [4.178, 2.909, 14.736], [0.624, 10.088, 18.128], [5.982, 1.9, 13.059]]}, "run_times": ["melt and quench of 2 cells with the learned potential PET-MAD, 64 runs (167 atoms): 2,199 to 8,080 s each on 4 vCPUs (AMD EPYC, Intel Xeon).", "r²SCAN relaxation in VASP, 128 runs (167 atoms): 835 to 5,429 s each on 16 vCPUs (AMD EPYC, Intel Xeon).", "HSE06 single point in VASP, 4 runs (167 atoms): 1,705 to 3,071 s each on 16 vCPUs (AMD EPYC, Intel Xeon)."]}